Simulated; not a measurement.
{"formula": "Hg5I2", "space_group": "C2/m", "property": "spin–orbit splittings at the band edges", "method": {"name": "r²SCAN with spin–orbit coupling", "program": "dft", "known_error": "In our tests on 11 semiconductors with no atom heavier than tellurium, r²SCAN's split-off energies were typically 5% under the measured ones (in Carrier and Wei, arXiv:cond-mat/0403409), while its gaps are usually too narrow, and its spin splittings have had only one test against measurement (Sakano et al., arXiv:1205.3005)."}, "notes": ["The bands, and so the gap, were made self-consistent with spin–orbit coupling, with no atom moved.", "The crystal has an inversion, which with time reversal keeps every level twofold, so no band's spins are split.", "Coordinates of k are in the reciprocal axes of the conventional cell.", "The remaining notes are on the crystal's structure and ground state.", "Without spin–orbit coupling, a narrow gap in r²SCAN+rVV10 of a compound of Sb, Te, Hg or Tl can be too wide as well as too narrow.", "With spin–orbit coupling a gap in r²SCAN+rVV10 is usually too narrow, so it needn't be nearer the real one than the gap without."], "values": {"r²SCAN_gap_without_the_coupling_eV": 0.71, "r²SCAN_gap_with_the_coupling_eV": 0.56, "valence_top_at": "near k = (0.67, 0, 0.08)", "conduction_bottom_at": "Γ", "valence_spin_splitting_meV": 0, "valence_spin_splitting_coefficient_α_eV_Å": 0, "conduction_spin_splitting_meV": 0, "conduction_spin_splitting_coefficient_α_eV_Å": 0}, "structure": {"cell": {"a": 11.493, "b": 6.673, "c": 6.926, "beta": 124.67}, "sites": [["Hg", "2a", 0, 0, 0], ["Hg", "4e", 0.25, 0.25, 0], ["Hg", "4i", 0.1267, 0, 0.5396], ["I", "4i", 0.3929, 0, 0.628]], "relaxed_in": "r²SCAN+rVV10", "starting_structure": "a calculated one from the Alexandria database"}, "ground_state": {"method": "r²SCAN+rVV10", "program": "dft", "energy_above_hull_meV_per_atom": 17, "magnetic_order": "none"}, "notes_on_the_results": {"notes": ["Without the coupling, neither edge is a threefold level that lies clear of the other bands, so no split-off energy is given."]}, "run_times": {"this_property": ["r²SCAN single point, 2 runs (7 atoms): 7 s (48 k-points) and 18 s (192 k-points) on 4 vCPUs (Intel Xeon).", "r²SCAN single point with band energies (7 atoms, 5×5×5 k-mesh, bands at 150 k-points): 14 s on 16 vCPUs (Intel Xeon).", "r²SCAN single point with band energies, 2 runs (7 atoms, 5×5×5 k-mesh): 20 s (bands at 30 k-points) and 25 s (bands at 48 k-points) on 4 vCPUs (Intel Xeon).", "r²SCAN+SOC single point with band energies (7 atoms, 4×4×4 k-mesh, with a search for the band edges over many further k-points): 16 s on 16 vCPUs (Intel Xeon).", "Together these used 13 vCPU-minutes."]}}